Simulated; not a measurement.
{"formula": "Sr4IrZn", "space_group": "C2/c", "property": "electric field gradients and quadrupole couplings", "method": {"name": "r²SCAN", "program": "dft", "known_error": "These runs use's own PAW data, which differ from the ground state's."}, "notes": ["The gradients are for atoms at rest. Vzz is the tensor's principal value of largest size. A coupling is the size of eQVzz/h, for the isotope's tabulated quadrupole moment Q (Stone, IAEA, INDC(NDS)-0833, 2021). A site's number counts its element's sites in the structure's order.", "Spin–orbit coupling is left out, which can move the gradients at and beside Ir. In our tests it moved some heavy elements' by next to nothing, and Bi's in Bi₂Se₃ by over half."], "caution": "Some of these results are doubtful; see the notes after them.", "structure": {"cell": {"a": 9.885, "b": 14.449, "c": 6.907, "beta": 121.22}, "sites": [["Sr", "8f", 0.1143, 0.1676, 0.0833], ["Sr", "8f", 0.2143, 0.4372, 0.2906], ["Ir", "4e", 0, 0.0005, 0.25], ["Zn", "4e", 0, 0.6358, 0.25]], "relaxed_in": "r²SCAN", "starting_structure": "a guess, made by putting other elements into a known structure and scaling its cell"}, "values": {"sites": {"Sr1": {"Vzz_1e21_V_per_m2": -3.77, "asymmetry": 0.29, "isotope": "87Sr", "quadrupole_coupling_size_MHz": 27.8, "highest_NQR_line_MHz": 4.61}, "Sr2": {"Vzz_1e21_V_per_m2": -4.92, "asymmetry": 0.89, "isotope": "87Sr", "quadrupole_coupling_size_MHz": 36.3, "highest_NQR_line_MHz": 5.64}, "Ir": {"Vzz_1e21_V_per_m2": -17.9, "asymmetry": 0.02, "Vzz_axis": "along c (towards a neighbouring Ir)", "isotope": "191Ir", "quadrupole_coupling_size_MHz": 354, "highest_NQR_line_MHz": 177}, "Zn": {"Vzz_1e21_V_per_m2": 0.9, "asymmetry": 0.58, "isotope": "67Zn", "quadrupole_coupling_size_MHz": 2.65, "highest_NQR_line_MHz": 0.752}}}, "ground_state": {"method": "r²SCAN", "program": "dft", "energy_above_hull_meV_per_atom": 86, "magnetic_order": "none", "kind_of_order_is_decided_in_this_method": false}, "notes_on_the_results": {"notes": ["At Ir, a coarser mesh of k-points changes the gradient by 5%.", "By Löwdin's projections in the DFT code, Ir's d orbitals hold 8.31 electrons, and dxy + dx²−y² − (dxz + dyz)/2 − dz² is +0.11, with z along the axis of Vzz. These counts move charge from anions to cations, so they compare only between sites with like neighbours, and to about 0.03 electron. A positive imbalance makes Vzz more positive, but uneven p orbitals, which aren't counted, often outweigh it.", "The gradient at Ir is less sure than the known error says.", "At Sr1, Sr2 and Zn, a coarser mesh of k-points may change the gradient by up to a quarter, or by 0.04 × 10²¹ V/m² where it is small.", "Where the asymmetry is near 1, Vzz's sign and axis say little."]}, "run_times": {"this_property": ["r²SCAN single point with electric field gradients (12 atoms, 480 k-points): 3.9 min on 4 vCPUs (Intel Xeon).", "r²SCAN single point with electric field gradients on a coarser k-mesh as a check (12 atoms, 224 k-points): 2.0 min on 4 vCPUs (Intel Xeon).", "r²SCAN single point (12 atoms, 224 k-points): 21 s on 16 vCPUs (AMD EPYC).", "Together these used 29 vCPU-minutes."]}}